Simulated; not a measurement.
{"formula": "P", "space_group": "Cmce", "property": "Bader charges", "method": {"name": "r²SCAN+rVV10, with Bader's analysis of the density", "program": "our DFT code", "known_error": "In our tests on over 100 crystals, our DFT code's and VASP's mean charges of an element differed by 0.01 e in the median, and by about 0.3 e at most, in perchlorates, where our DFT code's match a calculation with all the electrons."}, "notes": ["A Bader charge is not an oxidation state: in a salt it's usually smaller, and in an alloy it also counts how the atoms share the space.", "Our own script averages the atoms' charges, and gives any maximum of the density on a bond between two like atoms of a non-metal or metalloid to those atoms.", "Electrons between the atoms, as in an electride, count as an atom's unless the density has a maximum there."], "caution": "The crystal's structure or ground state is in some doubt; see the notes after the results.", "values": {"mean_charges_e": {"P": 0.0}, "mean_basin_volumes_Å3": {"P": 19.7}}, "structure": {"cell": {"a": 3.302, "b": 10.695, "c": 4.467}, "sites": [["P", "8f", 0, 0.0991, 0.0851]], "relaxed_in": "r²SCAN+rVV10", "starting_structure": "a measured one from the Crystallography Open Database"}, "ground_state": {"method": "r²SCAN+rVV10", "program": "our DFT code", "energy_above_hull_meV_per_atom": 0, "magnetic_order": "none"}, "notes_on_the_results": {"notes": ["The remaining notes are on the crystal's structure and ground state.", "The ground state's bands, in r²SCAN+rVV10, touch or overlap only slightly, and that functional can close a real gap."]}, "run_times": {"this_property": ["Our DFT code, r²SCAN+rVV10 single point with Bader charges (4 atoms, 2,646 k-points): 3 s on 16 vCPUs (AMD EPYC)."]}}